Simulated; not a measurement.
{"series": "Loss of OiPr from MCl2(OiPr)2 as a radical, in the gas", "what_changes": "the central atom, M", "about": "These values are gathered from the members' own records, and the series may have further members that aren't given here. A pair of members is compared in the methods that have both. The methods disagree on it if two put it in opposite orders, each by more than any stated margin, and it's otherwise too close to tell if one is within that margin. Signs are counted likewise. A percentage is null where the mean size is within the margin. Agreement between methods doesn't show that they're right.", "quantities": [{"quantity": "the reaction's enthalpy at 298 K, in kJ/mol", "methods_and_checks": [{"for": ["TiCl2(OiPr)2", "ZrCl2(OiPr)2", "HfCl2(OiPr)2"], "about": "Single points, in Gaussian bases, on PBE0-D3(BJ) structures, with shared vibrational and spin–orbit terms. CCSD(T) is in a triple-zeta basis, with MP2's correction to quadruple zeta. A member may never have been made. The check that follows covers only the members that are marked as within it. On 30 measured transition metals' bond enthalpies (nearly all to F, Cl or methyl, and none of them to Zr or Hf), ωB97M-V is off by a mean of 18 kJ/mol (4.8%), and passes the marks that were set beforehand."}, {"for": ["SiCl2(OiPr)2", "GeCl2(OiPr)2", "SnCl2(OiPr)2"], "about": "Single points, in Gaussian bases, on PBE0-D3(BJ) structures, with shared vibrational and spin–orbit terms. CCSD(T) is in a triple-zeta basis, with MP2's correction to quadruple zeta. A member may never have been made. The check that follows covers only the members that are marked as within it. On 36 measured main-group bond enthalpies (nearly all to H, halogens or alkyls, and none of them to Ga or In), ωB97M-V is off by a mean of 10 kJ/mol (3.1%), and passes the marks that were set beforehand."}], "members": [{"member": "TiCl2(OiPr)2", "note": "ωB97M-V's reaction energy is 38 kJ/mol below CCSD(T)'s 431 (both electronic), so the main value is unsure.", "ωB97M-V": 382.1, "PBE0-D3(BJ)": 386.4, "r²SCAN-D4": 410.3, "ωB97M(2)": 412.2, "CCSD(T)": 419.9}, {"member": "ZrCl2(OiPr)2", "ωB97M-V": 486.8, "PBE0-D3(BJ)": 473.9, "r²SCAN-D4": 470.5, "ωB97M(2)": 493.9, "CCSD(T)": 498.2}, {"member": "HfCl2(OiPr)2", "ωB97M-V": 511.7, "PBE0-D3(BJ)": 495.1, "r²SCAN-D4": 492.0, "ωB97M(2)": 518.5, "CCSD(T)": 528.6}, {"member": "SiCl2(OiPr)2", "ωB97M-V": 511.6, "PBE0-D3(BJ)": 478.8, "r²SCAN-D4": 473.2, "ωB97M(2)": 513.9, "CCSD(T)": 517.1}, {"member": "GeCl2(OiPr)2", "ωB97M-V": 365.3, "PBE0-D3(BJ)": 347.0, "r²SCAN-D4": 339.2, "ωB97M(2)": 380.9, "CCSD(T)": 386.4}, {"member": "SnCl2(OiPr)2", "ωB97M-V": 310.8, "PBE0-D3(BJ)": 290.5, "r²SCAN-D4": 283.8, "ωB97M(2)": 322.7, "CCSD(T)": 325.1}], "agreement": {"margin": 4.0, "all methods": {"on_each_member's_sign": {"agree": 6, "disagree": 0}, "on_each_pair's_order": {"agree": 13, "disagree": 0, "too_close_to_tell": 2}}, "PBE0-D3(BJ) against ωB97M-V": {"on_each_member's_sign": {"agree": 6, "disagree": 0}, "on_each_pair's_order": {"agree": 14, "disagree": 0, "too_close_to_tell": 1}, "mean_difference": -16.1, "mean_absolute_difference_as_percent_of_the_mean_size": 4.1, "mean_absolute_difference_in_changes_between_members_as_percent_of_their_mean_size": 13.5}, "r²SCAN-D4 against ωB97M-V": {"on_each_member's_sign": {"agree": 6, "disagree": 0}, "on_each_pair's_order": {"agree": 13, "disagree": 0, "too_close_to_tell": 2}, "mean_difference": -16.6, "mean_absolute_difference_as_percent_of_the_mean_size": 6.1, "mean_absolute_difference_in_changes_between_members_as_percent_of_their_mean_size": 24.0}, "ωB97M(2) against ωB97M-V": {"on_each_member's_sign": {"agree": 6, "disagree": 0}, "on_each_pair's_order": {"agree": 14, "disagree": 0, "too_close_to_tell": 1}, "mean_difference": 12.3, "mean_absolute_difference_as_percent_of_the_mean_size": 2.9, "mean_absolute_difference_in_changes_between_members_as_percent_of_their_mean_size": 11.0}, "CCSD(T) against ωB97M-V": {"on_each_member's_sign": {"agree": 6, "disagree": 0}, "on_each_pair's_order": {"agree": 14, "disagree": 0, "too_close_to_tell": 1}, "mean_difference": 17.8, "mean_absolute_difference_as_percent_of_the_mean_size": 4.2, "mean_absolute_difference_in_changes_between_members_as_percent_of_their_mean_size": 12.5}}}, {"quantity": "the length of the bond that breaks, in Å", "methods_and_checks": ["Relaxed in PBE0-D3(BJ), in the DFT code. On 33 measured gas-phase bond lengths, PBE0-D3(BJ) is off by a mean of 0.009 Å (0.5%), and passes the marks that were set beforehand."], "members": [{"member": "TiCl2(OiPr)2", "PBE0-D3(BJ)": 1.748}, {"member": "ZrCl2(OiPr)2", "PBE0-D3(BJ)": 1.884}, {"member": "HfCl2(OiPr)2", "PBE0-D3(BJ)": 1.879}, {"member": "SiCl2(OiPr)2", "PBE0-D3(BJ)": 1.604}, {"member": "GeCl2(OiPr)2", "PBE0-D3(BJ)": 1.742}, {"member": "SnCl2(OiPr)2", "PBE0-D3(BJ)": 1.93}]}]}